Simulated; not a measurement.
{"formula": "Ba2ZrSeS3", "space_group": "Immm", "property": "electric field gradients and quadrupole couplings", "method": {"name": "r²SCAN+rVV10", "program": "dft", "known_error": "In our tests on 74 crystals, 83 quadrupole couplings of various elements lay typically 10% from the measured ones, and within 25% four times in five, though small ones can be far off."}, "notes": ["The gradients are for atoms at rest. Vzz is the tensor's principal value of largest size. A coupling is the size of eQVzz/h, for the isotope's tabulated quadrupole moment Q (Stone, IAEA, INDC(NDS)-0833, 2021). A site's number counts its element's sites in the structure's order."], "caution": "The crystal's structure or ground state is in some doubt; see the notes after the results.", "structure": {"cell": {"a": 4.966, "b": 5.158, "c": 15.77}, "sites": [["Ba", "4i", 0, 0, 0.3566], ["Zr", "2a", 0, 0, 0], ["Se", "2d", 0.5, 0, 0.5], ["S", "2b", 0, 0.5, 0.5], ["S", "4i", 0, 0, 0.1635]], "relaxed_in": "r²SCAN+rVV10", "starting_structure": "a calculated one from the Alexandria database"}, "values": {"sites": {"Ba": {"Vzz_1e21_V_per_m2": -6.27, "asymmetry": 0.04, "isotope": "137Ba", "quadrupole_coupling_size_MHz": 35.8, "highest_NQR_line_MHz": 17.9}, "Zr": {"Vzz_1e21_V_per_m2": 3.66, "asymmetry": 0.23, "isotope": "91Zr", "quadrupole_coupling_size_MHz": 15.6, "highest_NQR_line_MHz": 4.62}, "Se": {"Vzz_1e21_V_per_m2": -2.5, "asymmetry": 0.03}, "S1": {"Vzz_1e21_V_per_m2": 1.62, "asymmetry": 0.72, "Vzz_axis": "along b", "isotope": "33S", "quadrupole_coupling_size_MHz": 2.71, "highest_NQR_line_MHz": 1.47}, "S2": {"Vzz_1e21_V_per_m2": -1.1, "asymmetry": 0.77, "Vzz_axis": "along c (towards a neighbouring Zr)", "isotope": "33S", "quadrupole_coupling_size_MHz": 1.85, "highest_NQR_line_MHz": 1.01}}}, "ground_state": {"method": "r²SCAN+rVV10", "program": "dft", "energy_above_hull_meV_per_atom": 77, "magnetic_order": "none"}, "notes_on_the_results": {"notes": ["By Löwdin's projections, S1's p orbital along the axis of Vzz holds 1.59 electrons, and the two across it 1.58 each on average; S2's p orbital along the axis of Vzz holds 1.59 electrons, and the two across it 1.63 each on average. These counts move charge from anions to cations, so they compare only between sites with like neighbours, and to about 0.03 electron. In our tests an imbalance of under 0.2 electron followed the gradient poorly.", "The remaining notes are on the crystal's structure and ground state.", "At its size, the gap in r²SCAN+rVV10 is typically 20 to 40% too narrow, by our tests, and can be under half the real one."]}, "run_times": {"this_property": ["r²SCAN+rVV10 single point with electric field gradients (7 atoms, 192 k-points): 16 s on 4 vCPUs (AMD EPYC).", "r²SCAN+rVV10 single point (7 atoms, 192 k-points): 18 s on 4 vCPUs (AMD EPYC).", "Together these used 2.3 vCPU-minutes."]}}